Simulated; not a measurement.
{"material": "Hf0.5Zr0.5O2 with Be on 3.12% of the cation sites and compensating vacancies on 1.56% of the O sites, as a (001) film at +2% biaxial strain", "wanted": "its permittivity, stiffness and piezoelectric constants", "series": ["Hf0.5Zr0.5O2 with 1 X on cation sites and 1 anion vacancy, in a cell of 32 formula units, as a (001) film at +2% strain: the element X changes", "Hf0.5Zr0.5O2 with 1 Be on cation sites and 1 anion vacancy, in a cell of 32 formula units, as a (001) film: the strain changes", "Fluorite oxides with 1 Be on cation sites and 1 anion vacancy, in a cell of 32 formula units, as a (001) film at +2% strain: the host changes"], "method": "Plane-wave PAW DFT in our DFT code, at 0 K, in a neutral periodic cell of 32 formula units, Zr16Hf15BeO63, with a smooth cutoff centred at 570 eV (510 in HSE06). Structures were searched with the learned potential PET-MAD, and relaxed on the forces of r²SCAN+rVV10. The cations are in one fixed quasi-random arrangement. Vacancies and guest anions are on the lowest sites that a search of each stress-free phase found. The search for the tetragonal phase leans against forms in which Hf and Zr lose their eighth bond, so such a form can lie lower. The film is a bulk cell with no surfaces, whose plane is held at this strain from the same composition's stress-free polar phase (positive is tensile). It can stretch and shear out of that plane. The other phases are clamped to that plane, each in the lowest of the orientations that fit it best. One that wasn't found may last in an orientation that fits less well. Values in r²SCAN, PBEsol and LDA are each relaxed again in that functional, on its own lattice. Gaps are between the last filled and the first empty level on four k-points that include Γ, after a search for lower electronic states, and HSE06's are on the r²SCAN+rVV10 structures. Optical permittivities and Born charges are by perturbation theory, on k-points that our DFT code refines. The ions' harmonic response, the stiffness and the Berry phases are by finite differences on the k-point (¼, ¼, ¼).", "definitions": "Permittivities are relative and at fixed strain, stiffnesses are at fixed field, and piezoelectric constants are the proper ones. All are those of one domain, with no part from moving walls, hopping defects or a change of phase. Axes 1, 2 and 3 are x, y and z, which lie along or near each cell's a, b and c. In the polar phase a is the long axis, and c points along the polarisation as counted from the fluorite structure. The tetragonal phase has a cell like the fluorite's, and its fourfold axis is that of its largest shift, which is usually a. d33f is along the normal of the film, with the plane across it clamped. A mean is a third of the trace. Stiffnesses are the slopes of the stress in the strained state, and C13 is that of σ3. The effective polar frequency is that at which one vibration with all the Born charges' strength would give the ions' part of the permittivity. The shifts are means along axis 3, for a field or a strain along it, and linearity is tested only there. Coordinations are Hoppe's effective ones.", "known_errors": ["Mean errors of r²SCAN+rVV10 against measurements at room temperature, with marks that were set beforehand: monoclinic and polar fluorites' static permittivity, 17% on 4 values (mark 25%); bulk yttria-stabilised zirconia's static permittivity, 21% on 4 values (mark 20%) and 44% on 1 change with doping, which misses; doped tetragonal and cubic films' static permittivity, 41% on 6 values (mark 25%), which misses; yttria-stabilised zirconia's optical permittivity, 9% on 1 value (mark 10%).", "For HfO2 and its alloys alone, the sizes were off by these amounts: static permittivity −31 to +145% (8 values).", "For ZrO2 and its alloys alone, the sizes were off by these amounts: static permittivity −11 to +27% (6 values); optical permittivity +9% (1 value).", "Laboratories differ by up to about half on these permittivities. Stiffnesses, piezoelectric constants, strained films and uncompensated vacancies weren't checked against measurements.", "Against denser k-meshes, in one or two doped cells, the semilocal permittivities, stiffnesses and e33 moved by 0.2% at most, and the shears' e by under 2%, but the one k-point splits tetragonal HfO2's two equal principal values by up to 6%.", "In 16 polar cells VASP, along our DFT code's patterns of shifts, differed on average by 2.9% in the ions' part of ε33, 3.7% in e33 and 0.6% in C33.", "In 3 doped hafnias, the standard deviation between two or three quasi-random arrangements was 0 to 2% in the monoclinic phase's mean static permittivity, 1 to 5% in the polar one's, 18 to 39% in the tetragonal one's and 7 to 43% in e33.", "In 5 doped zirconias, the standard deviation between two or three quasi-random arrangements was 0 to 1% in the monoclinic phase's mean static permittivity, 1 to 10% in the polar one's, 2 to 7% in the tetragonal one's and 3 to 32% in e33."], "doubts": ["Some of these results are doubtful; see the notes after them."], "phases": {"polar orthorhombic (Pca2₁)": {"mean_static_permittivity": {"r²SCAN+rVV10": 24.8, "r²SCAN": 26.0, "PBEsol": 26.4, "LDA": 24.4}, "static_permittivity_normal_to_the_film": {"r²SCAN+rVV10": 25.9, "r²SCAN": 27.3, "PBEsol": 26.9, "LDA": 24.8}, "static_permittivity_11_22_33": {"r²SCAN+rVV10": [20.6, 28.0, 25.9], "r²SCAN": [20.9, 29.8, 27.3], "PBEsol": [22.0, 30.1, 26.9], "LDA": [20.9, 27.5, 24.8]}, "mean_optical_permittivity": {"r²SCAN+rVV10": 4.79, "r²SCAN": 4.76, "PBEsol": 5.21, "LDA": 5.23}, "e33_C_per_m2": {"r²SCAN+rVV10": -1.91, "r²SCAN": -1.88, "PBEsol": -1.84, "LDA": -1.95}, "e31_C_per_m2": {"r²SCAN+rVV10": -2.59, "r²SCAN": -3.15, "PBEsol": -2.53, "LDA": -1.92}, "e32_C_per_m2": {"r²SCAN+rVV10": -1.78, "r²SCAN": -1.89, "PBEsol": -1.73, "LDA": -1.59}, "e15_C_per_m2": {"r²SCAN+rVV10": -0.46, "r²SCAN": -0.56, "PBEsol": -0.47, "LDA": -0.35}, "e24_C_per_m2": {"r²SCAN+rVV10": 0.51, "r²SCAN": 0.45, "PBEsol": 0.54, "LDA": 0.59}, "d33f_pm_per_V": {"r²SCAN+rVV10": -5.58, "r²SCAN": -5.53, "PBEsol": -5.64, "LDA": -5.79}, "C11_C22_C33_GPa": {"r²SCAN+rVV10": [257, 360, 344], "r²SCAN": [210, 353, 343], "PBEsol": [250, 345, 329], "LDA": [306, 366, 339]}, "C23_C13_C12_GPa": {"r²SCAN+rVV10": [107, 72, 79], "r²SCAN": [104, 57, 61], "PBEsol": [104, 74, 79], "LDA": [112, 95, 104]}, "C44_C55_C66_GPa": {"r²SCAN+rVV10": [81, 65, 96], "r²SCAN": [79, 54, 89], "PBEsol": [76, 60, 91], "LDA": [82, 73, 103]}, "gap_eV": {"r²SCAN+rVV10": 4.17, "r²SCAN": 4.25, "PBEsol": 3.78, "LDA": 3.72, "HSE06": 5.35}, "lattice_constants_A": {"r²SCAN+rVV10": [5.349, 5.139, 5.024], "r²SCAN": [5.366, 5.15, 5.041], "PBEsol": [5.342, 5.133, 5.014], "LDA": [5.294, 5.095, 4.967]}, "what_explains_them_in_r²SCAN+rVV10": {"angles_deg": [89.9, 90.3, 90.0], "volume_per_cation_site_A3": 34.52, "density_g_per_cm3": 7.747, "by_element": {"Be": {"coordination": 3.0, "bond_A": 1.57, "bader_charge_e": 1.76, "mean_born_charge_e": 1.93, "shift_against_O_pm_per_MV_per_cm": 0.4, "shift_against_O_pm_per_percent_of_strain": -3.16}, "Hf": {"coordination": 6.5, "bond_A": 2.138, "bader_charge_e": 2.73, "mean_born_charge_e": 5.21, "shift_against_O_pm_per_MV_per_cm": 0.88, "shift_against_O_pm_per_percent_of_strain": -1.26}, "Zr": {"coordination": 6.5, "bond_A": 2.152, "bader_charge_e": 2.69, "mean_born_charge_e": 5.28, "shift_against_O_pm_per_MV_per_cm": 0.95, "shift_against_O_pm_per_percent_of_strain": -1.32}, "O": {"coordination": 3.2, "bond_A": 2.117, "bader_charge_e": -1.36, "mean_born_charge_e": -2.61}}, "mean_stress_in_the_plane_GPa": 8.0, "anions'_mean_polar_shift_A": 0.214, "vacancies'_and_guest_anions'_sites": [{"what": "anion vacancy", "bonded_sites": ["Be", "Hf", "Zr"], "nearest_dopant_A": 2.1}], "effective_polar_frequency_per_cm": 287, "ions'_part_of_the_permittivity_33": {"linear": 21.2, "between fields of ±1 MV/cm": 21.2}, "with_the_ions_clamped": {"e33_C_per_m2": 0.54, "C33_GPa": 411}, "ions'_part_of_e33_C_per_m2": {"linear": -2.45, "between strains of ±0.5%": -2.45}}}, "tetragonal (P4₂/nmc)": {"orientation": "It has its fourfold axis in the film's plane.", "mean_static_permittivity": {"r²SCAN+rVV10": 34.3, "r²SCAN": 18.1, "PBEsol": 18.5, "LDA": 34.3}, "static_permittivity_normal_to_the_film": {"r²SCAN+rVV10": 38.4, "r²SCAN": 19.4, "PBEsol": 19.6, "LDA": 37.5}, "static_permittivity's_principal_values": {"r²SCAN+rVV10": [19.4, 34.5, 49.0], "r²SCAN": [14.0, 19.8, 20.4], "PBEsol": [14.6, 20.0, 20.9], "LDA": [20.3, 35.1, 47.5]}, "mean_optical_permittivity": {"r²SCAN+rVV10": 4.75, "r²SCAN": 4.58, "PBEsol": 4.98, "LDA": 5.19}, "gap_eV": {"r²SCAN+rVV10": 4.54, "r²SCAN": 4.59, "PBEsol": 4.05, "LDA": 4.09, "HSE06": 5.71}, "lattice_constants_A": {"r²SCAN+rVV10": [5.349, 5.139, 5.027], "r²SCAN": [5.366, 5.15, 5.125], "PBEsol": [5.342, 5.133, 5.11], "LDA": [5.294, 5.095, 4.974]}, "share_of_Hf_and_Zr_with_eight_bonds_of_those_that_vacancies_allow": {"r²SCAN+rVV10": 0.29, "r²SCAN": 0.0, "PBEsol": 0.0, "LDA": 0.44}, "what_explains_them_in_r²SCAN+rVV10": {"angles_deg": [89.5, 92.5, 90.0], "volume_per_cation_site_A3": 34.51, "density_g_per_cm3": 7.749, "by_element": {"Be": {"coordination": 3.8, "bond_A": 1.659, "bader_charge_e": 1.76, "mean_born_charge_e": 2.01, "shift_against_O_pm_per_MV_per_cm": 0.99}, "Hf": {"coordination": 6.1, "bond_A": 2.12, "bader_charge_e": 2.73, "mean_born_charge_e": 5.18, "shift_against_O_pm_per_MV_per_cm": 1.45}, "Zr": {"coordination": 6.1, "bond_A": 2.136, "bader_charge_e": 2.69, "mean_born_charge_e": 5.26, "shift_against_O_pm_per_MV_per_cm": 1.58}, "O": {"coordination": 3.0, "bond_A": 2.107, "bader_charge_e": -1.36, "mean_born_charge_e": -2.6}}, "mean_stress_in_the_plane_GPa": 6.5, "anions'_mean_tetragonal_shift_along_a_b_c_A": [0.35, 0.03, 0.01], "vacancies'_and_guest_anions'_sites": [{"what": "anion vacancy", "bonded_sites": ["Be", "Hf", "Hf", "Zr"], "nearest_dopant_A": 2.1}], "effective_polar_frequency_per_cm": 235, "ions'_part_of_the_permittivity_33": {"linear": 33.5, "between fields of ±1 MV/cm": 33.8}}}, "monoclinic (P2₁/c)": {"orientation": "It has its long axis (when stress-free) in the film's plane and its twofold axis in the film's plane.", "mean_static_permittivity": {"r²SCAN+rVV10": 18.1, "r²SCAN": 18.5, "PBEsol": 18.9, "LDA": 18.0}, "static_permittivity_normal_to_the_film": {"r²SCAN+rVV10": 20.2, "r²SCAN": 20.7, "PBEsol": 21.3, "LDA": 20.2}, "static_permittivity's_principal_values": {"r²SCAN+rVV10": [15.2, 18.7, 20.3], "r²SCAN": [15.6, 19.1, 20.7], "PBEsol": [16.0, 19.5, 21.3], "LDA": [15.2, 18.5, 20.2]}, "mean_optical_permittivity": {"r²SCAN+rVV10": 4.64, "r²SCAN": 4.62, "PBEsol": 5.03, "LDA": 5.04}, "gap_eV": {"r²SCAN+rVV10": 4.12, "r²SCAN": 4.18, "PBEsol": 3.67, "LDA": 3.62, "HSE06": 5.26}, "lattice_constants_A": {"r²SCAN+rVV10": [5.349, 5.139, 5.126], "r²SCAN": [5.366, 5.15, 5.138], "PBEsol": [5.342, 5.133, 5.121], "LDA": [5.294, 5.095, 5.081]}, "what_explains_them_in_r²SCAN+rVV10": {"angles_deg": [90.1, 99.4, 90.0], "volume_per_cation_site_A3": 34.75, "density_g_per_cm3": 7.696, "by_element": {"Be": {"coordination": 3.0, "bond_A": 1.572, "bader_charge_e": 1.76, "mean_born_charge_e": 2.03, "shift_against_O_pm_per_MV_per_cm": 0.4}, "Hf": {"coordination": 6.6, "bond_A": 2.121, "bader_charge_e": 2.72, "mean_born_charge_e": 5.16, "shift_against_O_pm_per_MV_per_cm": 0.59}, "Zr": {"coordination": 6.6, "bond_A": 2.135, "bader_charge_e": 2.68, "mean_born_charge_e": 5.22, "shift_against_O_pm_per_MV_per_cm": 0.61}, "O": {"coordination": 3.3, "bond_A": 2.102, "bader_charge_e": -1.36, "mean_born_charge_e": -2.59}}, "mean_stress_in_the_plane_GPa": -0.1, "vacancies'_and_guest_anions'_sites": [{"what": "anion vacancy", "bonded_sites": ["Be", "Hf", "Zr"], "nearest_dopant_A": 2.0}], "effective_polar_frequency_per_cm": 350, "ions'_part_of_the_permittivity_33": {"linear": 15.5, "between fields of ±1 MV/cm": 15.5}}}}, "changes": {"from": "Hf0.5Zr0.5O2 with Be on 3.12% of the cation sites and compensating vacancies on 1.56% of the O sites, as a (001) film at 0% biaxial strain", "the polar phase's static permittivity normal to the film": {"r²SCAN+rVV10": 1.8, "r²SCAN": 2.4, "PBEsol": 1.9, "LDA": 1.1, "methods_agree_on_the_sign": "yes"}, "the polar phase's e33, in C/m²": {"r²SCAN+rVV10": -0.54, "r²SCAN": -0.67, "PBEsol": -0.53, "LDA": -0.43, "methods_agree_on_the_sign": "yes"}, "the polar phase's d33 with its plane clamped, in pm/V": {"r²SCAN+rVV10": -1.91, "r²SCAN": -2.29, "PBEsol": -1.97, "LDA": -1.65, "methods_agree_on_the_sign": "yes"}, "the tetragonal phase's static permittivity normal to the film, with its fourfold axis in the film's plane": {"r²SCAN+rVV10": 0.0, "r²SCAN": -20.1, "PBEsol": -20.1, "LDA": -0.9, "methods_agree_on_the_sign": "too close to tell", "note": "In at least one method the other case's tetragonal cell is far from its pure phase."}}, "r²SCAN+rVV10_structure_of_the_polar_phase": {"cell_A": [[10.698, 0.0, 0.0], [0.0, 10.277, 0.0], [-0.045, 0.022, 10.047]], "fractional_positions": {"Be": "0.9761 0.9672 0.9003", "Hf": "0.9835 0.9904 0.5070; 0.0144 0.7614 0.2496; 0.9817 0.4965 0.5042; 0.0169 0.2593 0.7521; 0.7350 0.7593 0.5024; 0.7318 0.2554 0.5027; 0.5180 0.7568 0.7512; 0.5148 0.7593 0.2537; 0.4895 0.4957 0.0030; 0.4841 0.4936 0.5005; 0.5181 0.2605 0.7526; 0.2617 0.9894 0.2549; 0.2329 0.7593 0.0055; 0.2338 0.7591 0.5030; 0.2525 0.2638 0.9935", "Zr": "0.0151 0.7521 0.7524; 0.9851 0.4878 0.0035; 0.0076 0.2634 0.2704; 0.7620 0.9947 0.7522; 0.7716 0.9913 0.2466; 0.7370 0.7605 0.0076; 0.7649 0.4917 0.7548; 0.7641 0.4962 0.2515; 0.7376 0.2539 0.0068; 0.4833 0.9916 0.0040; 0.4845 0.9912 0.5032; 0.5151 0.2562 0.2539; 0.2620 0.9936 0.7563; 0.2664 0.4978 0.7499; 0.2633 0.4947 0.2500; 0.2354 0.2560 0.5023", "O": "0.8652 0.8646 0.8793; 0.8872 0.8573 0.6299; 0.8644 0.8614 0.3839; 0.8713 0.8355 0.1380; 0.9339 0.5885 0.8264; 0.8190 0.5941 0.5757; 0.9320 0.5930 0.3264; 0.8149 0.5833 0.0688; 0.8663 0.3524 0.8781; 0.8895 0.3599 0.6284; 0.8603 0.3592 0.3811; 0.8918 0.3559 0.1314; 0.9367 0.0891 0.8197; 0.8171 0.0931 0.5763; 0.9327 0.0936 0.3320; 0.8199 0.1002 0.0857; 0.6096 0.8918 0.8780; 0.6383 0.8898 0.6281; 0.6103 0.8877 0.3800; 0.6323 0.8948 0.1284; 0.6851 0.6603 0.8228; 0.5686 0.6563 0.5755; 0.6818 0.6585 0.3266; 0.5696 0.6576 0.0794; 0.6136 0.3951 0.8776; 0.6390 0.3896 0.6280; 0.6104 0.3912 0.3797; 0.6387 0.3900 0.1291; 0.6814 0.1585 0.8270; 0.5678 0.1561 0.5793; 0.6795 0.1560 0.3293; 0.5633 0.1580 0.0757; 0.3574 0.8615 0.8802; 0.3881 0.8584 0.6300; 0.3610 0.8563 0.3789; 0.3883 0.8588 0.1290; 0.4343 0.5963 0.8274; 0.3199 0.5944 0.5749; 0.4314 0.5919 0.3236; 0.3175 0.5911 0.0731; 0.3694 0.3632 0.8734; 0.3907 0.3594 0.6255; 0.3589 0.3602 0.3749; 0.3916 0.3610 0.1234; 0.4279 0.0999 0.8299; 0.3164 0.0923 0.5778; 0.4283 0.0920 0.3270; 0.3042 0.0937 0.0783; 0.1034 0.8938 0.8818; 0.1374 0.8905 0.6304; 0.1110 0.8916 0.3830; 0.1466 0.8750 0.1403; 0.1830 0.6605 0.8265; 0.0709 0.6553 0.5778; 0.1826 0.6547 0.3311; 0.0718 0.6452 0.0824; 0.1183 0.3930 0.8791; 0.1394 0.3897 0.6289; 0.1090 0.3949 0.3805; 0.1373 0.3567 0.1279; 0.1788 0.1591 0.8339; 0.0678 0.1578 0.5770; 0.1756 0.1552 0.3236"}}, "notes_on_the_results": {"doubts": ["In every method the tetragonal cell has distorted with the cell's own period, and only 0 to 44% of the Hf and Zr that could have eight bonds keep them. That can halve its permittivity.", "The methods disagree widely on the tetragonal phase's mean static permittivity: from 18.1 to 34.3."]}, "run_times": ["one phase's search with PET-MAD, and its r²SCAN+rVV10 relaxations in our DFT code, 6 runs (95 atoms): 716 to 2,629 s each on 8 vCPUs (AMD EPYC).", "one phase's r²SCAN+rVV10 relaxations in our DFT code as a clamped film, with starts and steps from PET-MAD, 3 runs (95 atoms): 108 to 518 s each on 8 vCPUs (AMD EPYC, Intel Xeon).", "r²SCAN+rVV10 relaxations and responses to fields and strains, for 3 phases, in our DFT code (95 atoms): 4,438 s on 16 vCPUs (Intel Xeon).", "the phases relaxed again in r²SCAN, in our DFT code, with steps from PET-MAD (95 atoms): 493 s on 8 vCPUs (AMD EPYC).", "r²SCAN relaxations and responses to fields and strains, for 3 phases, in our DFT code (95 atoms): 2,278 s on 16 vCPUs (AMD EPYC).", "the phases relaxed again in PBEsol, in our DFT code, with steps from PET-MAD (95 atoms): 242 s on 8 vCPUs (AMD EPYC).", "PBEsol relaxations and responses to fields and strains, for 3 phases, in our DFT code (95 atoms): 3,032 s on 16 vCPUs (AMD EPYC).", "the phases relaxed again in LDA, in our DFT code, with steps from PET-MAD (95 atoms): 162 s on 8 vCPUs (AMD EPYC).", "LDA relaxations and responses to fields and strains, for 3 phases, in our DFT code (95 atoms): 1,168 s on 16 vCPUs (Intel Xeon).", "HSE06 single points in our DFT code, with a search for lower electronic states (95 atoms): 29 s on one H100."]}